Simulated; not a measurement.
{"formula": "Na3Ca2USe6", "space_group": "C2/m", "property": "orbital make-up of the electronic states", "method": {"name": "r²SCAN+rVV10, with Löwdin's projections of the states", "program": "our DFT code", "known_error": "In our tests on 61 crystals, our DFT code and VASP agreed within 0.05 eV on a centre and 1 point on a share nine times in ten, but another choice of orbitals often changes a share by 10 to 60% of itself, and typically moves a centre by 0.1 eV, or by 0.3 for an early metal's d and 0.7 for a metal's p."}, "notes": ["Our DFT code projects the states on free atoms' orbitals, made orthogonal by Löwdin's method, and our own script averages over energy, so counts and shares are approximate.", "A shell's centre is the mean energy of the middle 80% of its filled states, over all its element's atoms, and its marks are the means around their 10% and 90% points. Its count includes its share of the bonds, so a formally empty shell has one too.", "Energies are from the valence-band top, and states are counted down to −12 eV, or −17 for U 6d and Se 4p. A shell may have gaps between its marks, so its centre is a mean and needn't be a level. Weight in a distant band can pull a mark far out, and the centre too.", "In reality the 5f states of U are much changed by spin–orbit coupling and by correlation, which are left out, so their figures are only a rough guide.", "The shares of the highest filled and the lowest empty state are means over any states that are degenerate with them. Those within 0.3 eV can differ, since a flatter band nearby can outweigh that state.", "The rest of the states lies in shells that aren't named, such as most elements' outer s, or in no orbital, as between the atoms. Most metals' empty p shells aren't projected on, so their neighbours' counts and shares take in part of that weight.", "The empty d shell of Ca is projected on for the shares, and not for the counts.", "The d shells of Ca and U are wide enough to take in part of the neighbours' states, so their weight in the filled states can be too high.", "These states are calculated without spin–orbit coupling, which would split Se 4p.", "The remaining notes are on the crystal's structure and ground state.", "A partly filled 5f shell has several states in r²SCAN, and a calculation can end in one that is up to 0.1 eV per atom above the lowest, with another gap and another ranking of the magnetic orders.", "The ground state's moments on uranium are the spins alone, without the orbital moments that spin–orbit coupling brings. The real moments on uranium, and their order, may be quite different, or they may vanish.", "r²SCAN puts the filled 5f levels of uranium too high and the empty ones too low, so the real gap may be much wider than r²SCAN's.", "With spin–orbit coupling a gap in r²SCAN+rVV10 is usually too narrow, so it needn't be nearer the real one than the gap without.", "r²SCAN+rVV10 can choose the wrong magnetic order, or give one to a crystal that really has none."], "caution": "The crystal's structure or ground state is in some doubt; see the notes after the results.", "values": {"filled_shells": {"U 6d": {"electrons_per_atom": 2.7, "centre_eV": null, "lower_mark_eV": null, "upper_mark_eV": -1.4}, "U 5f": {"electrons_per_atom": 2.8, "centre_eV": -0.56, "lower_mark_eV": -1.5, "upper_mark_eV": 0.0}, "Se 4p": {"electrons_per_atom": 4.9, "centre_eV": -1.43, "lower_mark_eV": -2.6, "upper_mark_eV": -0.5}}, "shares_within_0.3_eV_of_the_valence_band_top_percent": {"U 5f": 75, "Se 4p": 24, "the rest": 1}, "shares_within_0.3_eV_of_the_conduction_band_bottom_percent": {"U 5f": 68, "Se 4p": 25, "Ca 3d": 3, "the rest": 4}, "shares_of_the_highest_filled_state_percent": {"U 5f": 97, "Se 4p": 2}, "shares_of_the_lowest_empty_state_percent": {"U 5f": 75, "Se 4p": 17, "Ca 3d": 4, "the rest": 5}}, "structure": {"cell": {"a": 7.2, "b": 12.471, "c": 7.23, "beta": 109.48}, "sites": [["Na", "2a", 0, 0, 0], ["Na", "4g", 0, 0.3306, 0], ["Ca", "4h", 0, 0.1665, 0.5], ["U", "2d", 0, 0.5, 0.5], ["Se", "4i", 0.2629, 0, 0.7313], ["Se", "8j", 0.2358, 0.3421, 0.7342]], "relaxed_in": "r²SCAN+rVV10", "starting_structure": "a calculated one from the Alexandria database"}, "ground_state": {"method": "r²SCAN+rVV10", "program": "our DFT code", "energy_above_hull_meV_per_atom": 0, "magnetic_order": "antiferromagnetic"}, "notes_on_the_results": {"notes": ["Part of U 6d lies far down, among the s bands, which pull its lower mark down to −11.6 eV, and can pull its centre too, which comes out at −3.56 eV, so neither is given as a value.", "The remaining notes are on the crystal's structure and ground state.", "The ground state's band edges weren't searched for again with spin–orbit coupling, so its gap with that may be too wide."]}, "run_times": {"this_property": ["Our DFT code, r²SCAN+rVV10 single point with density of states, 2 runs (24 atoms, 48 k-points, 320-point k-mesh for the density of states, spin-polarised): 2.8 to 3.0 min each on 16 vCPUs (AMD EPYC).", "Of these, the runs added for the analysis of the shells (methods run: r²SCAN+rVV10) used 48 vCPU-minutes.", "Of these, the runs added for the analysis of the band edges (methods run: r²SCAN+rVV10) used 45 vCPU-minutes.", "A calculation may also rest on runs that weren't added for it."]}}